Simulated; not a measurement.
{"formula": "Zn4InSn", "space_group": "F-43m", "property": "relaxed structure and formation energy", "method": {"name": "r²SCAN", "program": "dft", "known_error": "On alloys and other crystals with few anions or none in our tests, it missed measured formation enthalpies by 0.05 eV per atom and volumes by 1.5% on average. Its competing phases and elements may have used any of our builds. Put on one zero, their energies agreed within 0.13 meV per atom in nine of ten, but about one magnetic run in fifty ended in another state."}, "notes": ["A learned potential took the relaxation's first steps, and DFT finished it. No distortion of lower symmetry was looked for, except any that an order of spins or orbitals brings, so the crystal may be unstable against one.", "The values with spin–orbit coupling rest on a further run, with no atom moved. All the others leave it out.", "The hull is built from a list of measured and predicted phases of these elements, in the same method. Most of those were relaxed by a learned potential and then loosely by DFT, which in a few left the potential's cell as it was.", "The states at the Fermi level are averaged over about 0.1 eV.", "The formation energy is relative to hcp Zn, tetragonal In and grey Sn.", "Our list of phases has no other structure of this formula, so none was compared.", "r²SCAN puts grey tin, the reference for Sn, about 0.1 eV per atom too far below white tin, the metal (against the real difference in Mehl et al., arXiv:2010.07168). So a metal's formation energy can be about 0.1 eV too high for each Sn atom, as our fit to measured intermetallics also finds, with a wide scatter. That changes its energy above the hull only where elemental Sn is a competing phase."], "caution": "Some of these results are doubtful; see the notes after them.", "values": {"formation_energy_eV_per_atom": 0.151, "energy_above_hull_meV_per_atom": 154, "cohesive_energy_eV_per_atom": 1.77, "band_gap_eV": 0.0, "states_at_fermi_level_per_eV_per_atom": 0.39, "unenhanced_sommerfeld_coefficient_mJ_per_K2_per_mol_of_atoms": 0.93, "density_g_per_cm3": 7.44, "volume_Å3_per_atom": 18.41, "magnetic_order": "none", "formation_energy_with_spin_orbit_eV_per_atom": 0.153, "band_gap_with_spin_orbit_eV": 0.0, "states_at_fermi_level_with_spin_orbit_per_eV_per_atom": 0.39, "dimensions_of_bonding": 3, "is_polar": false, "nearest_neighbours_Å": {"Zn–Zn": 2.68, "Zn–In": 3.16, "Zn–Sn": 3.16}, "neighbours": {"Zn": "6 Zn (3 at 2.68 and 3 at 2.70 Å), 3 In at 3.16 Å and 3 Sn at 3.16 Å [icosahedron]", "In": "12 Zn at 3.16 Å and 4 Sn at 3.30 Å", "Sn": "12 Zn at 3.16 Å and 4 In at 3.30 Å"}, "lowest_mixture_of_other_formulas": [{"formula": "Zn", "share_of_atoms": 0.583}, {"formula": "ZnIn2", "space_group": "Fm-3m", "share_of_atoms": 0.25, "formation_energy_eV_per_atom": -0.011, "structure_is_from": "Alexandria"}, {"formula": "Sn", "share_of_atoms": 0.167}], "energy_above_that_mixture_meV_per_atom": 154}, "structure": {"cell": {"a": 7.616}, "sites": [["Zn", "16e", 0.6254, 0.6254, 0.6254], ["In", "4a", 0, 0, 0], ["Sn", "4c", 0.25, 0.25, 0.25]], "relaxed_in": "r²SCAN", "before_relaxation": {"source": "a calculated one from the Alexandria database", "space_group": "F-43m", "cell": {"a": 7.722}, "sites": [["Zn", "16e", 0.6249, 0.6249, 0.6249], ["In", "4a", 0, 0, 0], ["Sn", "4c", 0.25, 0.25, 0.25]]}}, "notes_on_the_results": {"notes": ["In a separate calculation of its elastic constants at 0 K, a strain lowered the structure's energy, so it came out mechanically unstable. These values are for it undistorted.", "No lower state came from starting with parallel spins."]}, "run_times": {"relaxation_and_ground_state": ["The learned potential PET-MAD, first guess at the structure, which DFT may not use (6 atoms): 10 s on 4 vCPUs (Intel Xeon).", "r²SCAN single point, 4 runs (6 atoms): from 3 s (7×7×7 k-mesh, light settings) to 7 s (7×7×7 k-mesh, spin-polarised, light settings) on 4 vCPUs (AMD EPYC), summing to 20 s.", "r²SCAN relaxation, 2 runs (6 atoms): 9 s (7×7×7 k-mesh, 5 steps) and 13 s (9×9×9 k-mesh, 4 steps) on 4 vCPUs (AMD EPYC).", "r²SCAN single point with band energies (6 atoms, 432 k-points, bands at 72 k-points): 10 s on 4 vCPUs (AMD EPYC).", "r²SCAN single point with density of states (6 atoms, 6×6×6 k-mesh, 12×12×12 k-mesh for the density of states): 13 s on 4 vCPUs (AMD EPYC).", "r²SCAN+SOC single point with density of states (6 atoms, 6×6×6 k-mesh, 12×12×12 k-mesh for the density of states): 9 s on 16 vCPUs (AMD EPYC).", "Together these used 7.4 vCPU-minutes."]}}